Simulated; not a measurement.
{"series": "Ions by the loss of nPr from Al(nPr)X, in the gas", "what_changes": "the ligand X", "about": "These values are gathered from the members' own records, and the series may have further members that aren't given here. A pair of members is compared in the methods that have both. The methods disagree on it if two put it in opposite orders, each by more than any stated margin, and it's otherwise too close to tell if one is within that margin. Signs are counted likewise. A percentage is null where the mean size is within the margin. Agreement between methods doesn't show that they're right.", "quantities": [{"quantity": "the threshold at 0 K of dissociative attachment, with the electron on what is lost, in eV", "methods_and_checks": ["A threshold is the least energy that an electron has to bring for the parts at rest, with no barrier or resonance calculated, and a negative one means that the step gives out energy. Single points in PySCF, in a triple-zeta basis with diffuse functions (quadruple zeta for CCSD(T)), on ωB97X-D3(BJ) structures, with a shared spin–orbit shift and, unless the value is vertical, zero-point energy. A member may never have been made. Each ion has the lowest form that any start reached. Other isomers weren't searched for, and may lie lower. Thresholds of attachment aren't checked against measurements."], "members": [{"member": "e⁻ + AlH(nPr) → AlH + nPr⁻ (X = H)", "ωB97M-V": 1.69, "PBE0-D3(BJ)": 2.02, "r²SCAN-D4": 2.08, "B2GP-PLYP-D3(BJ)": 1.89, "CCSD(T)": 1.74}, {"member": "e⁻ + AlMe(nPr) → AlMe + nPr⁻ (X = Me)", "ωB97M-V": 1.61, "PBE0-D3(BJ)": 1.92, "r²SCAN-D4": 1.96, "B2GP-PLYP-D3(BJ)": 1.78, "CCSD(T)": 1.64}, {"member": "e⁻ + Al(nPr)Cl → AlCl + nPr⁻ (X = Cl)", "ωB97M-V": 1.21, "PBE0-D3(BJ)": 1.56, "r²SCAN-D4": 1.6, "B2GP-PLYP-D3(BJ)": 1.41, "CCSD(T)": 1.27}], "agreement": {"margin": 0.05, "all methods": {"on_each_member's_sign": {"agree": 3, "disagree": 0}, "on_each_pair's_order": {"agree": 3, "disagree": 0}}, "PBE0-D3(BJ) against ωB97M-V": {"on_each_member's_sign": {"agree": 3, "disagree": 0}, "on_each_pair's_order": {"agree": 3, "disagree": 0}, "mean_difference": 0.33, "mean_absolute_difference_as_percent_of_the_mean_size": 22.0, "mean_absolute_difference_in_changes_between_members_as_percent_of_their_mean_size": 8.3}, "r²SCAN-D4 against ωB97M-V": {"on_each_member's_sign": {"agree": 3, "disagree": 0}, "on_each_pair's_order": {"agree": 3, "disagree": 0}, "mean_difference": 0.377, "mean_absolute_difference_as_percent_of_the_mean_size": 25.1, "mean_absolute_difference_in_changes_between_members_as_percent_of_their_mean_size": 8.3}, "B2GP-PLYP-D3(BJ) against ωB97M-V": {"on_each_member's_sign": {"agree": 3, "disagree": 0}, "on_each_pair's_order": {"agree": 3, "disagree": 0}, "mean_difference": 0.19, "mean_absolute_difference_as_percent_of_the_mean_size": 12.6, "mean_absolute_difference_in_changes_between_members_as_percent_of_their_mean_size": 6.3}, "CCSD(T) against ωB97M-V": {"on_each_member's_sign": {"agree": 3, "disagree": 0}, "on_each_pair's_order": {"agree": 3, "disagree": 0}, "mean_difference": 0.0467, "mean_absolute_difference_as_percent_of_the_mean_size": 3.1, "mean_absolute_difference_in_changes_between_members_as_percent_of_their_mean_size": 6.3}}}, {"quantity": "the threshold at 0 K of dissociative ionisation, in eV", "methods_and_checks": ["A threshold is the least energy that an electron has to bring for the parts at rest, with no barrier or resonance calculated, and a negative one means that the step gives out energy. Single points in PySCF, in a triple-zeta basis with diffuse functions (quadruple zeta for CCSD(T)), on ωB97X-D3(BJ) structures, with a shared spin–orbit shift and, unless the value is vertical, zero-point energy. A member may never have been made. Each ion has the lowest form that any start reached. Other isomers weren't searched for, and may lie lower. The check that follows covers only the members that are marked as within it. On 16 measured thresholds of dissociative ionisation (of halomethanes, three hydrides and three carbonyls), ωB97M-V is off by a mean of 0.25 eV (2.1%), which passes the limit of 3% that was set beforehand, as do its trends."], "members": [{"member": "e⁻ + AlH(nPr) → AlH⁺ + nPr + 2 e⁻ (X = H)", "ωB97M-V": 9.82, "PBE0-D3(BJ)": 9.97, "r²SCAN-D4": 9.88, "B2GP-PLYP-D3(BJ)": 9.86, "CCSD(T)": 10.01}, {"member": "e⁻ + AlMe(nPr) → AlMe⁺ + nPr + 2 e⁻ (X = Me)", "ωB97M-V": 9.27, "PBE0-D3(BJ)": 9.38, "r²SCAN-D4": 9.31, "B2GP-PLYP-D3(BJ)": 9.31, "CCSD(T)": 9.47}, {"member": "e⁻ + Al(nPr)Cl → AlCl⁺ + nPr + 2 e⁻ (X = Cl)", "ωB97M-V": 10.43, "PBE0-D3(BJ)": 10.5, "r²SCAN-D4": 10.37, "B2GP-PLYP-D3(BJ)": 10.41, "CCSD(T)": 10.5}], "agreement": {"margin": 0.05, "all methods": {"on_each_member's_sign": {"agree": 3, "disagree": 0}, "on_each_pair's_order": {"agree": 3, "disagree": 0}}, "PBE0-D3(BJ) against ωB97M-V": {"on_each_member's_sign": {"agree": 3, "disagree": 0}, "on_each_pair's_order": {"agree": 3, "disagree": 0}, "mean_difference": 0.11, "mean_absolute_difference_as_percent_of_the_mean_size": 1.1, "mean_absolute_difference_in_changes_between_members_as_percent_of_their_mean_size": 6.9}, "r²SCAN-D4 against ωB97M-V": {"on_each_member's_sign": {"agree": 3, "disagree": 0}, "on_each_pair's_order": {"agree": 3, "disagree": 0}, "mean_difference": 0.0133, "mean_absolute_difference_as_percent_of_the_mean_size": 0.5, "mean_absolute_difference_in_changes_between_members_as_percent_of_their_mean_size": 10.3}, "B2GP-PLYP-D3(BJ) against ωB97M-V": {"on_each_member's_sign": {"agree": 3, "disagree": 0}, "on_each_pair's_order": {"agree": 3, "disagree": 0}, "mean_difference": 0.02, "mean_absolute_difference_as_percent_of_the_mean_size": 0.3, "mean_absolute_difference_in_changes_between_members_as_percent_of_their_mean_size": 5.2}, "CCSD(T) against ωB97M-V": {"on_each_member's_sign": {"agree": 3, "disagree": 0}, "on_each_pair's_order": {"agree": 3, "disagree": 0}, "mean_difference": 0.153, "mean_absolute_difference_as_percent_of_the_mean_size": 1.6, "mean_absolute_difference_in_changes_between_members_as_percent_of_their_mean_size": 11.2}}}, {"quantity": "the threshold at 0 K of dissociative attachment, with the electron on what remains, in eV", "methods_and_checks": ["A threshold is the least energy that an electron has to bring for the parts at rest, with no barrier or resonance calculated, and a negative one means that the step gives out energy. Single points in PySCF, in a triple-zeta basis with diffuse functions (quadruple zeta for CCSD(T)), on ωB97X-D3(BJ) structures, with a shared spin–orbit shift and, unless the value is vertical, zero-point energy. A member may never have been made. Each ion has the lowest form that any start reached. Other isomers weren't searched for, and may lie lower. Thresholds of attachment aren't checked against measurements."], "members": [{"member": "e⁻ + AlH(nPr) → AlH⁻ + nPr (X = H)", "ωB97M-V": 1.57, "PBE0-D3(BJ)": 1.51, "r²SCAN-D4": 1.45, "B2GP-PLYP-D3(BJ)": 1.64, "CCSD(T)": 1.51}, {"member": "e⁻ + Al(nPr)Cl → AlCl⁻ + nPr (X = Cl)", "ωB97M-V": 1.13, "PBE0-D3(BJ)": 1.1, "r²SCAN-D4": 1.07, "B2GP-PLYP-D3(BJ)": 1.18, "CCSD(T)": 1.11}], "agreement": {"margin": 0.05, "all methods": {"on_each_member's_sign": {"agree": 2, "disagree": 0}, "on_each_pair's_order": {"agree": 1, "disagree": 0}}, "PBE0-D3(BJ) against ωB97M-V": {"on_each_member's_sign": {"agree": 2, "disagree": 0}, "on_each_pair's_order": {"agree": 1, "disagree": 0}, "mean_difference": -0.045, "mean_absolute_difference_as_percent_of_the_mean_size": 3.3, "mean_absolute_difference_in_changes_between_members_as_percent_of_their_mean_size": 6.8}, "r²SCAN-D4 against ωB97M-V": {"on_each_member's_sign": {"agree": 2, "disagree": 0}, "on_each_pair's_order": {"agree": 1, "disagree": 0}, "mean_difference": -0.09, "mean_absolute_difference_as_percent_of_the_mean_size": 6.7, "mean_absolute_difference_in_changes_between_members_as_percent_of_their_mean_size": 13.6}, "B2GP-PLYP-D3(BJ) against ωB97M-V": {"on_each_member's_sign": {"agree": 2, "disagree": 0}, "on_each_pair's_order": {"agree": 1, "disagree": 0}, "mean_difference": 0.06, "mean_absolute_difference_as_percent_of_the_mean_size": 4.4, "mean_absolute_difference_in_changes_between_members_as_percent_of_their_mean_size": 4.5}, "CCSD(T) against ωB97M-V": {"on_each_member's_sign": {"agree": 2, "disagree": 0}, "on_each_pair's_order": {"agree": 1, "disagree": 0}, "mean_difference": -0.04, "mean_absolute_difference_as_percent_of_the_mean_size": 3.0, "mean_absolute_difference_in_changes_between_members_as_percent_of_their_mean_size": 9.1}}}]}